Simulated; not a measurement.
{"formula": "Sr3In2P4", "space_group": "C2/c", "property": "refractive index and optical absorption", "method": {"name": "r²SCAN+rVV10 by independent particles, moved to HSE06's gap, without excitons, local fields, phonons or spin–orbit coupling", "program": "dft", "known_error": "In our tests on 54 crystals with direct gaps over 1.2 eV, it missed the refractive index measured below the gap by 3% on average, while Abbe numbers were about a quarter too high, and absorption near the edge was often only half the measured."}, "notes": ["The onsets share the error of HSE06's gap. In our tests on 150 semiconductors to which it gave 1 to 4 eV, HSE06 missed the measured gap by 0.3 eV on average, and was up to about 1 eV too narrow in ionic ones.", "The remaining notes are on the crystal's structure and ground state.", "The gap in r²SCAN+rVV10 is typically 20 to 30% too narrow, by our tests."], "caution": "Some of these results are doubtful; see the notes after them.", "structure": {"cell": {"a": 13.418, "b": 10.525, "c": 6.864, "beta": 91.31}, "sites": [["Sr", "4e", 0, 0.0992, 0.25], ["Sr", "8f", 0.1209, 0.3719, 0.9664], ["In", "8f", 0.2024, 0.1233, 0.5933], ["P", "8f", 0.1106, 0.3307, 0.4746], ["P", "8f", 0.1534, 0.0908, 0.9451]], "relaxed_in": "r²SCAN+rVV10", "starting_structure": "a calculated one from the Open Quantum Materials Database"}, "values": {"refractive_index_at_long_wavelengths": 2.88, "electronic_permittivity": 8.27, "refractive_index_at_589_nm": 3.35, "refractive_index_at_589_nm_by_polarisation": {"at 42° from c": 3.18, "at 40° from a": 3.36, "along b": 3.48}, "birefringence_at_long_wavelengths": 0.182, "birefringence_at_589_nm": 0.301, "abbe_number": null, "onset_of_direct_absorption_at_1_per_μm_eV": 2.19, "onset_above_band_gap_eV": 0.37, "onset_of_direct_absorption_at_10_per_μm_eV": 2.66, "direct_absorption_at_589_nm_per_μm": 0.87, "efficiency_of_an_ideal_solar_cell_0.5_μm_thick_by_direct_absorption_percent": 20.4}, "ground_state": {"method": "r²SCAN+rVV10", "program": "dft", "energy_above_hull_meV_per_atom": 16, "magnetic_order": "none"}, "notes_on_the_results": {"notes": ["Every transition is moved up by 0.29 eV, which makes the least direct gap 1.82 eV, as in HSE06. That is also its band gap.", "The transition across r²SCAN+rVV10's least direct gap, at Γ, is allowed: its Kane energy 2|p|²/m is 1.84 eV, as a mean over polarisations.", "Direct absorption that is under 1 per μm, but can still matter in a thick piece, begins at the least direct gap of 1.82 eV.", "Some polarisation reaches 1 per μm at 1.84 eV, and at 2.39 eV all of them do, a spread of 0.55 eV. The first polarisation lies at 23° from c and the last at 19° from a, 87° apart.", "Up to 9 eV, the mean ε₂, smoothed by 0.1 eV, has a peak of 13 at 4.1 eV.", "Light of 589 nm lies above the direct gap, so the index there is the real part of a complex one, which we haven't tested and which can change fast with the wavelength. The mean index rises by 0.5285 from 656 to 486 nm, for an Abbe number of 4.4, which doesn't count, since the crystal absorbs at or near those wavelengths.", "Sunlight (AM1.5G) offers 19.1 mA/cm² above the band gap of 1.82 eV, of which a film 500 nm thick on a mirror, with no reflection at its front, absorbs 14.7. With only the radiative loss of a perfect absorber with that gap, a film's efficiency would be 20.4%.", "The remaining notes are on the crystal's structure and ground state.", "The crystal lies 16 meV per atom above another structure of this formula, one from the Materials Project in space group Pnnm."]}, "run_times": {"this_property": ["HSE06 single point with band energies (18 atoms, 36 k-points, bands at 5 k-points): 26 s on 32 vCPUs (AMD EPYC).", "r²SCAN+rVV10 single point with independent-particle optics (18 atoms, 36 k-points, 193 bands, k·p interpolation between the k-points): 1.7 min on 4 vCPUs (AMD EPYC).", "r²SCAN+rVV10 single point with independent-particle optics (18 atoms, 36 k-points, 1 k-point for the optics, 63 empty bands): 52 s on 4 vCPUs (AMD EPYC).", "Together these used 24 vCPU-minutes."]}}